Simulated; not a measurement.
{"formula": "TlGaTe2", "space_group": "I4/mcm", "property": "sound speeds, the Debye temperature, and rough estimates of the thermal conductivity", "method": {"name": "Christoffel's equation for sound, starting from the crystal as relaxed in r²SCAN+D3", "program": "dft", "run_in": "r²SCAN+D3", "by_quantity": ["Debye temperature, longitudinal speed of sound, transverse speed of sound: r²SCAN+D3, from the elastic constants"], "in_general": "The elastic constants, from strained cells in the ground state's own method, give the speeds and the Debye temperature. Cahill's model gives the conductivity of a glass, and Slack's formula a rough one for the crystal, with no scattering calculated and the anharmonicity guessed from Poisson's ratio. In our test on 51 measured crystals, with r²SCAN's elastic constants, Slack's was typically off by a factor of 2.6, either way. The ground state's own program gives the stresses. Our own scripts fit the elastic constants to them, and apply the published formulas."}, "values": {"longitudinal_sound_speed_of_a_polycrystal_in_km/s": 2.64, "shear_sound_speed_of_a_polycrystal_in_km/s": 1.52, "Debye_mean_of_the_sound_speeds_in_km/s": 1.67, "highest_sound_speed_in_any_direction_in_km/s": 3.17, "lowest_sound_speed_in_any_direction_in_km/s": 1.27, "acoustic_impedance_of_a_polycrystal_in_MRayl": 18.9, "Debye_temperature_from_the_elastic_constants_in_K": 159, "least_lattice_thermal_conductivity_at_300_K_by_Cahill's_model_in_W/(m_K)": 0.32, "lattice_thermal_conductivity_at_300_K_by_Slack's_formula_in_W/(m_K)": 1.9}, "structure": {"cell": {"a": 8.482, "c": 6.838}, "sites": [["Tl", "4a", 0, 0, 0.25], ["Ga", "4b", 0, 0.5, 0.25], ["Te", "8h", 0.1685, 0.6685, 0]], "relaxed_in": "r²SCAN+D3", "starting_structure": "a measured one from the Crystallography Open Database"}, "notes_on_the_results": {"notes": ["Sound, from the elastic constants by the DFT code's r²SCAN+D3: in a polycrystal 2.64 km/s lengthwise and 1.52 in shear, from a bulk modulus of 27.9 GPa, a shear modulus of 16.5 GPa and a density of 7.15 g/cm³. Its acoustic impedance is 18.9 MRayl.", "The three waves' speeds in km/s are 2.42, 1.57 and 1.42 along a; 3.17, 1.57 and 1.57 along c. Over all directions they range from 1.27 to 3.17.", "Debye temperature: 159 K, from a mean speed of 1.67 km/s, which is over the single crystal's directions and weights the slowest waves most.", "Cahill's model gives 0.32 W/(m K) at 300 K for the conductivity that its lattice would have as a glass, which is roughly the least that it could have.", "Slack's formula gives 1.9 W/(m K) at 300 K, for 8 atoms in the primitive cell and a Grüneisen parameter of 1.52, which is only guessed from Poisson's ratio, 0.25. No scattering of phonons was calculated."]}, "run_times": {"this_calculation": ["r²SCAN+D3 relaxation in a fixed cell for the elastic constants, 5 runs (8 atoms, 6×6×6 k-mesh): from 9 s (4 steps) to 20 s (1 step) on 16 vCPUs, summing to 63 s."]}}